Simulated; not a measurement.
{"formula": "Cu2ZnF6", "space_group": "Pnnm", "property": "refractive index and optical absorption", "method": {"name": "r²SCAN by independent particles, moved to HSE06's gap, without excitons, local fields, phonons or spin–orbit coupling", "program": "dft", "known_error": "We have no test on magnets, and in our tests on 54 other crystals with direct gaps over 1.2 eV, it missed the refractive index measured below the gap by 3% on average."}, "notes": ["The onsets share the error of HSE06's gap. In our tests on 44 magnetic insulators of 3d metals, HSE06 missed the measured gap, mostly an edge of absorption, by 0.7 eV on average, and was usually too wide.", "Coordinates of k are in the reciprocal axes of the conventional cell.", "The remaining notes are on the crystal's structure and ground state.", "r²SCAN can choose the wrong magnetic order, or give one to a crystal that really has none."], "caution": "Some of these results are doubtful; see the notes after them.", "values": {"refractive_index_at_long_wavelengths": 1.54, "electronic_permittivity": 2.37, "refractive_index_at_589_nm": 1.56, "refractive_index_at_589_nm_by_polarisation": {"along a": 1.53, "along b": 1.56, "along c": 1.58}, "birefringence_at_long_wavelengths": 0.046, "birefringence_at_589_nm": 0.047, "abbe_number": 41, "onset_of_direct_absorption_at_1_per_μm_eV": 4.84, "onset_above_band_gap_eV": 0.03, "onset_of_direct_absorption_at_10_per_μm_eV": 4.85, "direct_absorption_at_589_nm_per_μm": 0, "efficiency_of_an_ideal_solar_cell_0.5_μm_thick_by_direct_absorption_percent": 0.0}, "structure": {"cell": {"a": 4.548, "b": 5.641, "c": 8.4}, "sites": [["Cu", "4e", 0, 0, 0.1796], ["Zn", "2c", 0, 0.5, 0], ["F", "4g", 0.1918, 0.1602, 0], ["F", "8h", 0.246, 0.1443, 0.332]], "relaxed_in": "r²SCAN", "starting_structure": "a calculated one from the Alexandria database"}, "ground_state": {"method": "r²SCAN", "program": "dft", "energy_above_hull_meV_per_atom": 44, "magnetic_order": "antiferromagnetic"}, "notes_on_the_results": {"notes": ["Every transition is moved up by 3.39 eV, which makes the least direct gap 4.84 eV, as in HSE06. The band gap in HSE06 is 4.81 eV, and without phonons nothing is absorbed between the two.", "The transition across r²SCAN's least direct gap, at the zone-boundary point k = (0, 0, 0.5), is weak: its Kane energy 2|p|²/m is 0.10 eV, as a mean over polarisations (0.14 along a, 0.15 along b and 0.00 along c). That is summed over the 2 transitions within about 0.03 eV of the lowest. No transition at that point up to 3.0 eV higher has a mean Kane energy of 1 eV. But absorption is strong just above that gap, so the transition across the least direct gap doesn't describe the edge.", "The polarisations' onsets lie close together: their spread, from where one reaches 1 per μm to where all do, is 0.02 eV.", "Up to 12 eV, the mean ε₂, smoothed, has 5 peaks, of which the lowest in energy and the most prominent are 2.0 at 5.0 eV, 0.63 at 6.2 eV, 0.66 at 7.3 eV and 1.5 at 8.5 eV.", "The shift exceeds the gap that it corrects, so the strength of the absorption near the edge is uncertain. Where that absorption is strong, the index is uncertain too, even at long wavelengths. In a magnet one shift for all transitions is crude, and those within an ion's own shell, which colour many such crystals, are missing.", "The remaining notes are on the crystal's structure and ground state.", "Without a U, the gap in r²SCAN of a compound with moments on an open d shell can be several times too narrow."]}, "run_times": {"this_property": ["HSE06 single point (18 atoms, 32 k-points, spin-polarised): 42 s on 16 vCPUs (AMD EPYC).", "r²SCAN single point with independent-particle optics, 2 runs (18 atoms, 180 k-points, spin-polarised): 56 s (1 k-point for the optics, 23 empty bands) and 5.8 min (50 empty bands) on 16 vCPUs (AMD EPYC).", "Together these used 2.0 vCPU-hours."]}}